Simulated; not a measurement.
{"formula": "PtSe2", "space_group": "P-3m1", "property": "lattice thermal conductivity", "of": {"temperature_K": 300}, "method": {"name": "the phonons' Boltzmann equation with three-phonon, four-phonon and isotope scattering but none by electrons, and wave-like tunnelling between branches, on forces from r²SCAN+rVV10", "program": "The DFT code, phono3py 4.13 and FourPhonon 1.3, with our own scripts for the force constants", "known_error": "In our test of r²SCAN+rVV10 near 300 K on 14 crystals of layers or chains, and none of molecules, it was typically a factor of 1.4 from the measured value, and mostly too high. None of those was a metal or a magnet, or held hydrogen."}, "notes": ["The conductivity is a mean over directions, for the perfect lattice as it is at 0 K, whether or not that survives to this temperature.", "The force constants were fitted to the forces in 96 randomly displaced supercells, without the long-range forces of Born charges, which need a gap.", "Across weak bonds the value is the least sure: in three layered crystals, other random supercells moved it by 11 to 24%, and the ratio of the best direction to the worst by up to 37%.", "The strongest bonds set the cubic forces' share, which says little of a loosely held atom.", "The carriers' medians are weighted by the heat that each mode carries, and that of the free path needn't be the product of the other two. These medians follow whichever modes still carry the heat, so more scattering can raise them.", "The carriers' speed along a direction is only its part that way, and the figures that name no direction are of the mean.", "Branches are counted from the lowest at each wavevector.", "The phonons' mesh has 5,415 wavevectors, and a listed mode's share of the heat is that of all its equivalent wavevectors together. The modes nearest Γ also stand for the longer waves that the mesh misses, so their shares, and those of the lowest frequencies, depend on the mesh.", "The grains' walls are taken to scatter every phonon.", "The heat capacity and the diffusivity too are the vibrations' alone.", "The supercells' electrons are smeared by 0.2 eV, which weakens any anomaly that comes from the Fermi surface.", "Wavevectors q are in the reciprocal axes of the conventional cell.", "The values leave out spin–orbit coupling."], "caution": "Some of these results are doubtful; see the notes after them.", "structure": {"cell": {"a": 3.729, "c": 5.271}, "sites": [["Pt", "1a", 0, 0, 0], ["Se", "2d", "1/3", "2/3", 0.2464]], "relaxed_in": "r²SCAN+rVV10", "starting_structure": "a measured one from the Crystallography Open Database"}, "values": {"conductivity_W_per_m_K": 37, "conductivity_by_axis_W_per_m_K": {"a": 54, "b": 54, "c": 3.0}, "isotopically_pure_conductivity_W_per_m_K": 39, "conductivity_in_100_nm_grains_W_per_m_K": 18, "lattice_thermal_diffusivity_mm2_per_s": 20, "isochoric_heat_capacity_MJ_per_m3_K": 1.85, "heat_carriers": {"median_free_path_nm": 87, "median_speed_km_per_s": 2.4, "median_lifetime_ps": 27, "percent_of_heat_capacity_that_carries_half_the_heat": 7.0}, "heat_carriers_along_the_best_direction": {"median_speed_km_per_s": 2.1, "median_lifetime_ps": 27, "percent_of_heat_capacity_that_carries_half_the_heat": 4.4}, "heat_carriers_along_the_worst_direction": {"median_speed_km_per_s": 0.68, "median_lifetime_ps": 41, "percent_of_heat_capacity_that_carries_half_the_heat": 0.85}, "frequency_below_which_heat_is_carried_cm-1": {"50%": 72, "90%": 128}, "percent_of_heat_by_frequency_cm-1": {"0 to 20": 4, "20 to 40": 16, "40 to 60": 16, "60 to 80": 24, "80 to 100": 17, "100 to 120": 10, "120 to 140": 6, "140 to 160": 3, "over 160": 4}, "percent_of_heat_by_branch": {"1": 23, "2": 36, "3": 37, "4": 1, "5": 2, "6": 0, "7 to 9": 1}, "modes_that_carry_the_most_heat": [{"branch": 3, "at": "q = (1/19, 0, 1/15)", "equivalent_wavevectors": 6, "frequency_cm-1": 23, "speed_km_per_s": 4.1, "lifetime_ps": 390, "percent_of_heat": 2.7}, {"branch": 3, "at": "q = (1/19, 0, 0)", "equivalent_wavevectors": 6, "frequency_cm-1": 24, "speed_km_per_s": 4.4, "lifetime_ps": 240, "percent_of_heat": 2.4}, {"branch": 1, "at": "q = (0, 0, 1/15)", "equivalent_wavevectors": 2, "frequency_cm-1": 6, "speed_km_per_s": 1.5, "lifetime_ps": 2600, "percent_of_heat": 0.8}, {"branch": 2, "at": "q = (0, 1/19, 1/15)", "equivalent_wavevectors": 6, "frequency_cm-1": 13, "speed_km_per_s": 2.3, "lifetime_ps": 370, "percent_of_heat": 0.8}, {"branch": 2, "at": "q = (1/19, 0, 0)", "equivalent_wavevectors": 6, "frequency_cm-1": 14, "speed_km_per_s": 2.7, "lifetime_ps": 210, "percent_of_heat": 0.8}, {"branch": 3, "at": "q = (1/19, 1/19, 1/15)", "equivalent_wavevectors": 12, "frequency_cm-1": 42, "speed_km_per_s": 4.1, "lifetime_ps": 66, "percent_of_heat": 0.8}, {"branch": 2, "at": "q = (1/19, 1/19, 1/15)", "equivalent_wavevectors": 12, "frequency_cm-1": 25, "speed_km_per_s": 2.8, "lifetime_ps": 100, "percent_of_heat": 0.6}, {"branch": 3, "at": "q = (0, 1/19, 1/15)", "equivalent_wavevectors": 6, "frequency_cm-1": 27, "speed_km_per_s": 4.2, "lifetime_ps": 71, "percent_of_heat": 0.5}], "heat_capacity_weighted_anharmonic_linewidth_percent_of_frequency": 0.31, "cubic_forces_at_classical_thermal_displacements_percent_of_harmonic": 14, "four_phonon_percent_of_heat_carrying_phonons_scattering": 4, "tunnelling_percent_of_conductivity": 0}, "measured": ["The measured thermal conductivity of the lattice is 4.6 ± 0.7 W/(m K), along c, at room temperature, by frequency-domain thermoreflectance, on a bulk crystal (El Sachat et al., arXiv:2111.13395, 2021).", "Defects scatter too, so a real sample's value tends to lie below a perfect crystal's.", "Measured: thermal conductivity 40.42 W/(m K) (in the basal plane, 59 nm thick flake, from Eg mode, optothermal Raman).", "Measured: thermal conductivity 39.3 W/(m K) (in the basal plane, 119 nm thick flake, from Eg mode, optothermal Raman).", "Measured: thermal conductivity 38.9 W/(m K) (in the basal plane, 42 nm thick flake, from Eg mode, optothermal Raman)."], "ground_state": {"method": "r²SCAN+rVV10", "program": "dft", "energy_above_hull_meV_per_atom": 0, "magnetic_order": "none"}, "notes_on_the_results": {"notes": ["In r²SCAN+rVV10 the crystal has no gap, or one of under 0.1 eV. Heat that electrons carry, which is most of a good metal's, is left out, and so is their scattering of phonons. In our test, InAs, InSb and black phosphorus, whose calculated gaps are under 0.1 eV, came within 13% of their measured conductivities. Cu, TiC and θ-TaN came within 15% of the lattice's part in published calculations that have that scattering, but W was 4 times as high. Al was about 2 to 3.5 times as high as published even without it.", "The conductivity would be 7% higher without four-phonon scattering, and 27% lower in the relaxation-time approximation.", "Our own correction for the longest sound waves, which phono3py's mesh samples poorly, gives 4% of the conductivity.", "A separate calculation of its harmonic spectrum, by frozen waves, found no imaginary mode at its own wavevectors."]}, "run_times": {"this_property": ["Drawing of randomly displaced supercells: 1 s on 4 vCPUs (Intel Xeon).", "r²SCAN+rVV10 single point, 100 runs: from 12 s (18 atoms, 48 k-points) to 2.2 min (30 atoms, 100 k-points) on 16 vCPUs, summing to 65 min.", "phono3py and FourPhonon, phonon Boltzmann transport with three-phonon scattering and randomly sampled four-phonon processes, after a fit of force constants to given forces (3 atoms, 5,415 three-phonon q-points): 5.7 min on 16 vCPUs (AMD EPYC).", "Together these used 19 vCPU-hours."]}}